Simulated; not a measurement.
{"subject": "Diffusion of O as an interstitial along the coincidence interface of C54 TiSi2(001) with Ta-terminated WC-type TaN(0001)", "series": ["Interstitials diffusing along the coincidence interface of C54 TiSi2(001) with Ta-terminated WC-type TaN(0001), in which the moving element changes", "Diffusion of O as an interstitial along interfaces of TiSi2 (C54), in which the liner or cap changes"], "method": "Plane-wave PAW r²SCAN, at a cutoff of 540 eV, with no spin–orbit coupling, zero-point energy, tunnelling or entropy. The periodic cell has 259 sites and one defect, 12.6 Å from its images. Its size is fixed, as are the atoms at its second interface, 13.0 Å away through the TiSi2 and 11.2 Å on the other side. The perfect crystal's cell has 96 sites, and meshes that are about as dense. A learned potential proposed the defect's forms and the hops between them, some of several atoms at once, from 4.5 Å into the TiSi2, where heights are negative, to 1.0 Å beyond the interface. The guest wasn't tried on the sites of the TaN or inside that, where it may lie lower. An optimiser of ours then relaxed on r²SCAN's forces the forms that might be lowest, and the forms and saddles of the lowest routes, aiming at 0.03 eV/Å, on 4 k-points and with a Gaussian smearing of 0.25 eV. Those runs had no spin. Hops in which atoms pass from site to site in a ring round the cell, or that take an antisite about half its width from the rest of the defect, were left out. Each relaxed hop was traced from end to end, in steps that move no atom by more than about 1 Å, so a short one may have no points but its ends and its top. No frequencies were calculated. Each energy is a single point on 19 k-points, with a search for lower electronic states, extrapolated from a smearing of 0.15 eV. There the program solves a few k-points and interpolates to the rest, and the search's trials take a coarser mesh. The other methods are such single points on r²SCAN's deciding structures, on 19 k-points, scaled to their own volume of TiSi2: PBEsol (510 eV, lengths × 0.996) and RPBE (510 eV, lengths × 1.0114). Lengths, charges and moments are r²SCAN's. A route is a chain of hops that carries O on without end, at least partly along the named direction, and its migration barrier is its highest point over that defect's lowest form. Each migration barrier counts from the lowest state in its own cell, so where the interface binds the mover it can have a higher one than the crystal and still carry more.", "known_errors": "In random cases without a gap, a second search, twice as hard and on another potential, changed the easiest direction's value by 0.03 eV on average (2% of the mean value), and by over 0.1 eV in 4 of 32, and the other direction's by 0.02 eV on average (1% of the mean value), and by over 0.1 eV in 3 of 32. In tests, mostly of metals' grain boundaries, a new search in a cell of about twice the area changed the easiest direction's value by 0.15 eV on average (8% of the mean value), and by over 0.1 eV in 7 of 12, and the other direction's by 0.13 eV on average (6% of the mean value), and by over 0.1 eV in 3 of 11. One ordered boundary or interface at 0 K isn't a real one, which is more disordered and has many routes.", "lab_check": "This sort missed its lab check, of activation energies along wires' interfaces. Differences between liners or caps were off by 0.39 eV, or 128% of their measured size. Real liners and caps are often amorphous, and ours are crystals.", "clean_interface": {"method": "r²SCAN", "surface_cells_of_wire_and_partner": [7, 19], "angle_between_their_shortest_lattice_vectors_deg": 4.2, "wire_strain_percent": 0, "partner_principal_strains_percent": [-1.2, -1.8], "wire_thickness_A": 13.0, "partner_thickness_A": 11.1, "wire_atoms_in_a_full_layer": 21, "wire_atoms_added_at_the_interface": 0, "wires_outer_layers": [{"atoms": 21, "spacing_from_the_partners_first_layer_A": 2.35}], "pairs_across_the_interface": {"Si-N": {"shortest_A": 3.7}, "Si-Ta": {"shortest_A": 2.55, "within_3.37_A": {"pairs_per_nm2": 26.2, "mean_A": 2.8}}, "Ti-N": {"shortest_A": 3.95}, "Ti-Ta": {"shortest_A": 2.62, "within_3.96_A": {"pairs_per_nm2": 21.8, "mean_A": 3.23}}}, "work_of_separation_J_m2": 4.22, "work_of_parting_one_layer_within_the_wire_J_m2": 2.88, "found_by": "learned potentials' searches over translations and the number of the wire's formula units, with the lowest forms relaxed in r²SCAN. The orientation and termination were chosen, and the interface was kept sharp."}, "doubts": ["Some of these results are doubtful; see the notes after them."], "in_the_perfect_crystal": [{"defect": "O as an interstitial", "searched": {"PET-MAD": {"starts": 45, "forms": 6, "paths": 210}, "r²SCAN": {"forms": 4, "paths": 4, "further_tops_looked_at": 14}}, "forms": [{"form": "A", "O": {"neighbours_A": {"Si": [1.75, 1.76], "Ti": [1.94]}, "next_atom_beyond_those_A": 2.35, "Voronoi_volume_A3": 9.5, "Bader_charge_e": -1.71}, "over_the_lowest_form_eV": {"r²SCAN": 0.0}}, {"form": "B", "O": {"neighbours_A": {"Si": [1.68, 1.68]}, "next_atom_beyond_those_A": 2.24, "Voronoi_volume_A3": 9.8, "Bader_charge_e": -1.77}, "over_the_lowest_form_eV": {"r²SCAN": 0.04}}, {"form": "C", "O": {"neighbours_A": {"Si": [1.77, 1.79], "Ti": [1.97, 2.0]}, "next_atom_beyond_those_A": 2.73, "Voronoi_volume_A3": 9.6, "Bader_charge_e": -1.69}, "over_the_lowest_form_eV": {"r²SCAN": 0.13}}, {"form": "D", "O": {"neighbours_A": {"Si": [1.65], "Ti": [1.86]}, "next_atom_beyond_those_A": 2.32, "Voronoi_volume_A3": 9.9, "Bader_charge_e": -1.52}, "over_the_lowest_form_eV": {"r²SCAN": 0.37}}], "main_hops": [{"hop": 1, "between_forms": ["C", "C"], "atoms_that_move_A": [["O", 1.17]], "O_at_the_top": {"neighbours_A": {"Si": [1.77, 1.79], "Ti": [1.97, 2.0]}, "next_atom_beyond_those_A": 2.73, "Voronoi_volume_A3": 9.6, "Bader_charge_e": -1.69}, "top": "Its higher end, as no barrier was found between the two.", "top_over_its_two_ends_eV": {"r²SCAN": [0.0, 0.0]}, "top_over_the_lowest_form_eV": {"r²SCAN": 0.13}}, {"hop": 2, "between_forms": ["C", "D"], "atoms_that_move_A": [["O", 0.96]], "O_at_the_top": {"neighbours_A": {"Si": [1.66], "Ti": [1.87, 2.08]}, "next_atom_beyond_those_A": 2.36, "Voronoi_volume_A3": 10.0, "Bader_charge_e": -1.52}, "top_over_its_two_ends_eV": {"r²SCAN": [0.33, 0.09]}, "top_over_the_lowest_form_eV": {"r²SCAN": 0.46}}], "lowest_route_in_any_direction": {"hops_in_a_repeat": 6, "repeat_A": 4.78, "highest_hop": 2, "migration_barrier_eV": {"r²SCAN": 0.46, "PBEsol": 0.36, "RPBE": 0.35}}}], "at_the_interface": [{"defect": "O as an interstitial", "searched": {"PET-MAD": {"starts": 224, "forms": 142, "paths": 637}, "r²SCAN": {"forms": 31, "paths": 14, "further_tops_looked_at": 11}}, "forms": [{"form": "A", "O": {"height_A": 0.02, "neighbours_A": {"Ti": [1.96], "Ta": [2.04, 2.07, 2.1]}, "next_atom_beyond_those_A": 2.66, "Voronoi_volume_A3": 11.9, "Bader_charge_e": -1.3, "moment_muB": 0.0}, "atoms_between_sites": ["O", "Si", "Si"], "host_atoms_well_off_their_sites": 2, "over_the_lowest_form_eV": {"r²SCAN": 0.0}}, {"form": "B", "O": {"height_A": 0.02, "neighbours_A": {"Ta": [2.04, 2.08, 2.09], "Ti": [2.06], "Si": [2.1]}, "next_atom_beyond_those_A": 2.64, "Voronoi_volume_A3": 10.1, "Bader_charge_e": -1.4, "moment_muB": 0.0}, "over_the_lowest_form_eV": {"r²SCAN": 0.49}}, {"form": "C", "O": {"height_A": -0.07, "neighbours_A": {"Si": [1.81], "Ta": [2.11, 2.12, 2.13], "Ti": [2.16]}, "next_atom_beyond_those_A": 2.73, "Voronoi_volume_A3": 10.5, "Bader_charge_e": -1.53, "moment_muB": 0.0}, "atoms_between_sites": ["O", "Si"], "host_atoms_well_off_their_sites": 1, "over_the_lowest_form_eV": {"r²SCAN": 0.91}}, {"form": "D", "O": {"height_A": 0.11, "neighbours_A": {"Ti": [2.02], "Ta": [2.03, 2.05, 2.11]}, "next_atom_beyond_those_A": 2.51, "Voronoi_volume_A3": 11.0, "Bader_charge_e": -1.38, "moment_muB": 0.0}, "over_the_lowest_form_eV": {"r²SCAN": 1.22}}, {"form": "E", "O": {"height_A": -0.9, "neighbours_A": {"Si": [1.74, 1.91], "Ti": [2.02], "Ta": [2.1]}, "next_atom_beyond_those_A": 2.83, "Voronoi_volume_A3": 10.4, "Bader_charge_e": -1.64, "moment_muB": -0.0}, "over_the_lowest_form_eV": {"r²SCAN": 1.49}}, {"form": "F", "O": {"height_A": -0.04, "neighbours_A": {"Si": [1.76], "Ta": [2.0, 2.14, 2.25], "Ti": [2.36]}, "next_atom_beyond_those_A": 2.71, "Voronoi_volume_A3": 10.4, "Bader_charge_e": -1.53, "moment_muB": 0.0}, "over_the_lowest_form_eV": {"r²SCAN": 1.76}}, {"form": "G", "O": {"height_A": -0.21, "neighbours_A": {"Si": [1.76]}, "next_atom_beyond_those_A": 2.15, "Voronoi_volume_A3": 11.0, "Bader_charge_e": -1.57, "moment_muB": 0.0}, "atoms_between_sites": ["O", "Si"], "over_the_lowest_form_eV": {"r²SCAN": 1.8}}], "main_hops": [{"hop": 1, "between_forms": ["D", "F"], "atoms_that_move_A": [["O", 1.47]], "O_at_the_top": {"height_A": -0.53, "neighbours_A": {"Si": [1.79], "Ti": [1.91], "Ta": [2.16]}, "next_atom_beyond_those_A": 2.45, "Voronoi_volume_A3": 11.1, "Bader_charge_e": -1.47, "moment_muB": -0.0}, "top_over_its_two_ends_eV": {"r²SCAN": [0.84, 0.3]}, "top_over_the_lowest_form_eV": {"r²SCAN": 2.06}}, {"hop": 2, "between_forms": ["C", "E"], "atoms_that_move_A": [["O", 1.61]], "O_at_the_top": {"height_A": -0.68, "neighbours_A": {"Si": [1.76, 2.29], "Ti": [1.93], "Ta": [2.07]}, "next_atom_beyond_those_A": 2.84, "Voronoi_volume_A3": 11.2, "Bader_charge_e": -1.5, "moment_muB": -0.0}, "top_over_its_two_ends_eV": {"r²SCAN": [1.16, 0.58]}, "top_over_the_lowest_form_eV": {"r²SCAN": 2.07}}, {"hop": 3, "between_forms": ["B", "E"], "atoms_that_move_A": [["O", 2.04]], "O_at_the_top": {"height_A": -0.61, "neighbours_A": {"Si": [1.87], "Ti": [1.99], "Ta": [2.11]}, "next_atom_beyond_those_A": 2.65, "Voronoi_volume_A3": 12.3, "Bader_charge_e": -1.45, "moment_muB": -0.0}, "top_over_its_two_ends_eV": {"r²SCAN": [1.66, 0.66]}, "top_over_the_lowest_form_eV": {"r²SCAN": 2.15}}, {"hop": 4, "between_forms": ["B", "G"], "atoms_that_move_A": [["O", 1.77]], "O_at_the_top": {"height_A": -0.33, "neighbours_A": {"Si": [1.7]}, "next_atom_beyond_those_A": 2.13, "Voronoi_volume_A3": 11.2, "Bader_charge_e": -1.56, "moment_muB": -0.0}, "top_over_its_two_ends_eV": {"r²SCAN": [1.72, 0.4]}, "top_over_the_lowest_form_eV": {"r²SCAN": 2.2}}], "lowest_route_along_[110]": {"hops_in_a_repeat": 14, "repeat_A": {"[110]": 2.32, "the normal to [110]": 12.4}, "highest_hop": 4, "migration_barrier_eV": {"r²SCAN": 2.2, "PBEsol": 2.04, "RPBE": 2.02}}, "lowest_route_along_the_normal_to_[110]": {"hops_in_a_repeat": 14, "repeat_A": {"[110]": 2.32, "the normal to [110]": 12.4}, "highest_hop": 4, "migration_barrier_eV": {"r²SCAN": 2.2, "PBEsol": 2.04, "RPBE": 2.02}}}], "result": {"in the perfect crystal": {"migration_barrier_eV": {"r²SCAN": 0.46, "PBEsol": 0.36, "RPBE": 0.35}}, "along [110]": {"migration_barrier_eV": {"r²SCAN": 2.2, "PBEsol": 2.04, "RPBE": 2.02}}, "along the normal to [110]": {"migration_barrier_eV": {"r²SCAN": 2.2, "PBEsol": 2.04, "RPBE": 2.02}}, "segregation_energy_eV_negative_if_bound": {"r²SCAN": -2.44, "PBEsol": -2.21, "RPBE": -2.24}, "easiest_top_over_the_lowest_state_in_the_perfect_crystal_eV": {"r²SCAN": -0.24, "PBEsol": -0.17, "RPBE": -0.22}, "easiest_direction_less_the_perfect_crystal_eV": {"r²SCAN": 1.74, "PBEsol": 1.68, "RPBE": 1.67}, "agreement": "The methods agree on the sign. In r²SCAN, PBEsol and RPBE the migration barrier is higher along the interface. They span 0.07 eV, or 4% of the largest.", "with_the_segregation_energy_counted": {"about": "That difference plus the segregation energy is the change in the activation energy of the flux that this defect carries, while it's dilute and in equilibrium with the perfect crystal. A strongly bound one soon fills its sites, and then gains less. Another defect may carry more.", "easiest_direction_less_the_perfect_crystal_eV": {"r²SCAN": -0.7, "PBEsol": -0.52, "RPBE": -0.57}, "agreement": "The methods agree on the sign. In r²SCAN, PBEsol and RPBE that flux has a lower activation energy along the interface. They span 0.18 eV, or 26% of the largest."}, "log10_rates": {"about": "The common logarithm of (kT/h) exp(−E/kT), per second, with that migration barrier as E. The prefactor is assumed, and entropies and correlation are left out, so it may be off by a few powers of ten. It's for a defect that is already there.", "at_100_C": {"easiest direction": {"r²SCAN": -16.8, "PBEsol": -14.7, "RPBE": -14.4, "spread": 2.4}, "perfect crystal": {"r²SCAN": 6.7, "PBEsol": 8.0, "RPBE": 8.2, "spread": 1.5}}, "at_400_C": {"easiest direction": {"r²SCAN": -3.3, "PBEsol": -2.1, "RPBE": -2.0, "spread": 1.3}, "perfect crystal": {"r²SCAN": 9.7, "PBEsol": 10.5, "RPBE": 10.5, "spread": 0.8}}}}, "structures": {"of": "O as an interstitial, at the interface, relaxed in r²SCAN", "cell_A": [[11.873, 4.1324, 0.0], [2.3153, 12.3972, 0.0], [0.4343, 0.3208, 24.1686]], "interface_at_z_A": 12.08, "symbols": "Ti Si Si Ti Si Si Ti Si Si Ti Si Si Ti Si Si Ti Si Si Ti Si Si N N N N N N N N N N N N N N N N N N N Ta Ta Ta Ta Ta Ta Ta Ta Ta Ta Ta Ta Ta Ta Ta Ta Ta Ta Ta Ti Si Si Ti Si Si Ti Si Si Ti Si Si Ti Si Si Ti Si Si Ti Si Si Ti Si Si Ti Si Si Ti Si Si Ti Si Si Ti Si Si Ti Si Si Ti Si Si Ti Si Si Ti Si Si Ti Si Si Ti Si Si Ti Si Si Ti Si Si Ti Si Si Ti Si Si Ti Si Si Ti Si Si Ti Si Si Ti Si Si Ti Si Si Ti Si Si Ti Si Si Ti Si Si Ti Si Si Ti Si Si Ti Si Si Ti Si Si Ti Si Si Ta Ta Ta Ta Ta Ta Ta Ta Ta Ta Ta Ta Ta Ta Ta Ta Ta Ta Ta N N N N N N N N N N N N N N N N N N N Ta Ta Ta Ta Ta Ta Ta Ta Ta Ta Ta Ta Ta Ta Ta Ta Ta Ta Ta N N N N N N N N N N N N N N N N N N N Ta Ta Ta Ta Ta Ta Ta Ta Ta Ta Ta Ta Ta Ta Ta Ta Ta Ta Ta O", "lowest_form_A": [[2.33, 12.21, 0.25], [2.21, 9.55, 0.19], [5.03, 10.94, 24.16], [2.36, 3.86, 0.28], [2.34, 1.17, 0.48], [4.65, 2.37, 0.06], [7.1, 4.07, 0.21], [9.69, 13.97, 24.17], [11.64, 14.68, 0.18], [4.45, 7.8, 0.21], [4.65, 5.15, 0.07], [6.91, 6.72, 0.06], [9.18, 8.05, 0.25], [9.68, 5.18, 0.04], [11.97, 6.69, 0.05], [6.93, 12.13, 0.25], [6.89, 9.52, 0.03], [9.19, 10.7, 0.47], [11.47, 12.01, 0.26], [11.53, 9.24, 0.04], [1.86, 6.78, 0.02], [4.45, 2.2, 20.54], [9.67, 14.34, 20.48], [6.08, 4.59, 20.5], [4.84, 7.21, 20.48], [8.96, 4.38, 20.5], [7.69, 6.99, 20.48], [6.47, 9.6, 20.47], [14.16, 16.54, 20.51], [10.56, 6.76, 20.51], [9.32, 9.38, 20.54], [8.06, 11.98, 20.53], [1.58, 2.39, 20.55], [12.2, 9.17, 20.5], [10.94, 11.77, 20.55], [3.2, 4.79, 20.52], [1.98, 7.4, 20.51], [12.56, 14.17, 20.53], [3.54, 9.81, 20.48], [5.16, 12.2, 20.52], [2.96, 1.46, 22.1], [8.16, 13.65, 21.95], [4.6, 3.89, 22.01], [3.4, 6.44, 21.97], [7.45, 3.58, 21.88], [6.2, 6.26, 21.99], [4.95, 8.91, 21.86], [12.64, 15.89, 22.02], [8.99, 6.06, 21.97], [7.8, 8.62, 21.98], [6.56, 11.26, 21.94], [11.89, 5.79, 21.98], [10.73, 8.45, 21.97], [9.44, 11.04, 22.1], [1.68, 4.06, 21.97], [12.37, 10.84, 21.98], [11.09, 13.46, 21.98], [2.1, 9.03, 22.01], [3.63, 11.43, 21.97], [12.86, 14.2, 2.37], [3.29, 8.67, 2.3], [3.42, 11.46, 2.38], [1.02, 1.83, 2.39], [5.76, 12.79, 2.42], [3.48, 3.16, 2.38], [8.13, 14.2, 2.31], [10.43, 12.8, 2.4], [8.24, 3.19, 2.3], [3.36, 5.93, 2.21], [5.74, 4.53, 2.28], [5.79, 7.33, 2.28], [8.18, 5.93, 2.2], [10.54, 4.51, 2.31], [10.56, 7.31, 2.26], [5.72, 10.06, 2.28], [8.05, 8.71, 2.35], [8.1, 11.48, 2.42], [10.51, 10.04, 2.39], [0.97, 4.56, 2.29], [12.86, 11.48, 2.32], [3.34, 10.04, 4.46], [3.4, 7.3, 4.42], [5.69, 8.65, 4.41], [3.4, 1.81, 4.51], [5.75, 11.42, 4.46], [8.07, 12.84, 4.5], [10.47, 14.23, 4.48], [10.5, 11.46, 4.5], [12.82, 12.81, 4.49], [5.75, 5.93, 4.43], [5.82, 3.21, 4.46], [8.11, 4.56, 4.43], [10.53, 5.93, 4.43], [12.87, 15.59, 4.48], [0.99, 0.41, 4.47], [8.1, 10.05, 4.49], [8.18, 7.3, 4.41], [10.46, 8.64, 4.49], [12.86, 10.07, 4.47], [1.05, 3.23, 4.5], [3.34, 4.56, 4.44], [2.17, 7.97, 6.59], [4.51, 6.59, 6.58], [4.58, 9.34, 6.54], [4.54, 12.14, 6.55], [6.9, 10.79, 6.58], [6.95, 13.55, 6.62], [9.3, 12.15, 6.61], [11.64, 10.75, 6.62], [11.69, 13.52, 6.6], [4.57, 3.87, 6.59], [6.92, 2.49, 6.64], [6.98, 5.25, 6.58], [9.33, 3.86, 6.61], [2.14, 10.75, 6.57], [11.74, 5.28, 6.58], [6.93, 8.0, 6.52], [9.27, 6.58, 6.55], [9.34, 9.39, 6.59], [11.68, 8.0, 6.64], [2.15, 2.49, 6.62], [2.22, 5.23, 6.61], [4.52, 7.99, 8.75], [4.61, 5.27, 8.73], [6.85, 6.65, 8.63], [6.96, 12.16, 8.77], [6.9, 9.41, 8.6], [9.26, 10.74, 8.72], [11.71, 12.14, 8.77], [11.69, 9.42, 8.77], [2.1, 6.56, 8.74], [6.97, 3.9, 8.81], [9.36, 13.55, 8.75], [11.6, 14.85, 8.78], [14.02, 16.28, 8.68], [2.23, 9.42, 8.67], [4.61, 10.7, 8.58], [9.32, 7.95, 8.67], [9.35, 5.29, 8.74], [11.65, 6.58, 8.8], [2.17, 3.86, 8.83], [2.28, 1.09, 8.68], [4.53, 2.49, 8.72], [3.36, 5.75, 10.83], [5.76, 4.64, 10.99], [5.67, 7.49, 11.03], [5.77, 10.08, 10.8], [7.96, 8.66, 10.56], [8.1, 11.5, 11.06], [10.24, 9.82, 10.82], [12.53, 8.7, 11.03], [13.3, 11.59, 10.93], [8.12, 14.39, 10.79], [11.01, 12.18, 11.19], [8.94, 3.8, 10.93], [12.97, 14.25, 10.83], [3.48, 8.77, 11.08], [3.56, 11.4, 10.54], [7.93, 6.1, 10.78], [11.23, 4.44, 11.2], [10.35, 7.12, 11.04], [1.22, 1.82, 10.8], [5.82, 12.69, 11.03], [3.43, 3.15, 10.98], [3.0, 1.51, 13.23], [8.16, 13.58, 13.38], [4.58, 3.88, 13.24], [3.31, 6.53, 13.35], [7.42, 3.65, 13.23], [6.18, 6.24, 13.23], [4.95, 8.88, 13.3], [12.63, 15.78, 13.31], [9.12, 6.03, 13.24], [7.82, 8.64, 13.13], [6.54, 11.26, 13.3], [11.97, 5.82, 13.3], [10.76, 8.42, 13.27], [9.48, 11.03, 13.27], [1.79, 4.05, 13.27], [12.35, 10.77, 13.22], [11.05, 13.46, 13.33], [2.03, 9.06, 13.3], [3.65, 11.48, 13.13], [4.48, 2.19, 14.75], [9.66, 14.38, 14.76], [6.09, 4.58, 14.72], [4.85, 7.2, 14.75], [8.94, 4.36, 14.73], [7.72, 6.98, 14.67], [6.45, 9.59, 14.71], [14.16, 16.54, 14.72], [10.58, 6.77, 14.75], [9.33, 9.36, 14.7], [8.06, 11.95, 14.77], [1.6, 2.4, 14.74], [12.24, 9.14, 14.74], [10.95, 11.76, 14.74], [3.23, 4.82, 14.75], [1.92, 7.42, 14.78], [12.56, 14.14, 14.78], [3.55, 9.82, 14.72], [5.16, 12.2, 14.7], [2.97, 1.46, 16.18], [8.16, 13.64, 16.2], [4.59, 3.86, 16.17], [3.33, 6.47, 16.19], [7.47, 3.64, 16.17], [6.22, 6.26, 16.15], [4.95, 8.87, 16.16], [12.66, 15.82, 16.18], [9.08, 6.04, 16.16], [7.83, 8.64, 16.14], [6.56, 11.25, 16.17], [11.96, 5.82, 16.18], [10.71, 8.43, 16.17], [9.44, 11.03, 16.18], [1.72, 4.07, 16.18], [12.32, 10.82, 16.18], [11.05, 13.42, 16.2], [2.06, 9.08, 16.19], [3.67, 11.48, 16.15], [4.46, 2.19, 17.64], [9.67, 14.37, 17.63], [6.09, 4.58, 17.61], [4.83, 7.2, 17.61], [8.97, 4.37, 17.62], [7.71, 6.98, 17.61], [6.45, 9.59, 17.61], [14.16, 16.55, 17.62], [10.58, 6.76, 17.62], [9.32, 9.37, 17.62], [8.06, 11.97, 17.63], [1.59, 2.4, 17.63], [12.2, 9.15, 17.63], [10.94, 11.75, 17.64], [3.21, 4.8, 17.63], [1.95, 7.41, 17.63], [12.55, 14.16, 17.64], [3.56, 9.81, 17.61], [5.17, 12.2, 17.62], [2.96, 1.47, 19.1], [8.17, 13.64, 19.08], [4.58, 3.86, 19.08], [3.33, 6.46, 19.07], [7.47, 3.64, 19.06], [6.2, 6.25, 19.06], [4.94, 8.87, 19.05], [12.66, 15.82, 19.08], [9.08, 6.04, 19.06], [7.83, 8.65, 19.06], [6.56, 11.26, 19.07], [11.96, 5.82, 19.08], [10.7, 8.43, 19.08], [9.44, 11.04, 19.1], [1.71, 4.07, 19.08], [12.32, 10.82, 19.08], [11.06, 13.42, 19.08], [2.06, 9.08, 19.08], [3.67, 11.48, 19.07], [9.58, 14.31, 12.11]], "top_of_the_easiest_route_A": [[2.33, 12.21, 0.25], [2.21, 9.55, 0.19], [5.03, 10.94, 24.16], [2.36, 3.86, 0.28], [2.34, 1.17, 0.48], [4.65, 2.37, 0.06], [7.1, 4.07, 0.21], [9.69, 13.97, 24.17], [11.64, 14.68, 0.18], [4.45, 7.8, 0.21], [4.65, 5.15, 0.07], [6.91, 6.72, 0.06], [9.18, 8.05, 0.25], [9.68, 5.18, 0.04], [11.97, 6.69, 0.05], [6.93, 12.13, 0.25], [6.89, 9.52, 0.03], [9.19, 10.7, 0.47], [11.47, 12.01, 0.26], [11.53, 9.24, 0.04], [1.86, 6.78, 0.02], [4.45, 2.2, 20.54], [9.67, 14.34, 20.48], [6.08, 4.59, 20.5], [4.84, 7.21, 20.48], [8.96, 4.38, 20.5], [7.69, 6.99, 20.48], [6.47, 9.6, 20.47], [14.16, 16.54, 20.51], [10.56, 6.76, 20.51], [9.32, 9.38, 20.54], [8.06, 11.98, 20.53], [1.58, 2.39, 20.55], [12.2, 9.17, 20.5], [10.94, 11.77, 20.55], [3.2, 4.79, 20.52], [1.98, 7.4, 20.51], [12.56, 14.17, 20.53], [3.54, 9.81, 20.48], [5.16, 12.2, 20.52], [2.96, 1.46, 22.1], [8.16, 13.65, 21.95], [4.6, 3.89, 22.01], [3.4, 6.44, 21.97], [7.45, 3.58, 21.88], [6.2, 6.26, 21.99], [4.95, 8.91, 21.86], [12.64, 15.89, 22.02], [8.99, 6.06, 21.97], [7.8, 8.62, 21.98], [6.56, 11.26, 21.94], [11.89, 5.79, 21.98], [10.73, 8.45, 21.97], [9.44, 11.04, 22.1], [1.68, 4.06, 21.97], [12.37, 10.84, 21.98], [11.09, 13.46, 21.98], [2.1, 9.03, 22.01], [3.63, 11.43, 21.97], [12.87, 14.21, 2.36], [3.3, 8.68, 2.3], [3.42, 11.47, 2.38], [1.03, 1.84, 2.39], [5.77, 12.81, 2.42], [3.49, 3.17, 2.38], [8.14, 14.22, 2.3], [10.44, 12.82, 2.39], [8.26, 3.2, 2.3], [3.36, 5.94, 2.22], [5.75, 4.54, 2.28], [5.8, 7.34, 2.28], [8.19, 5.94, 2.2], [10.55, 4.53, 2.31], [10.57, 7.32, 2.26], [5.73, 10.07, 2.28], [8.06, 8.72, 2.36], [8.1, 11.49, 2.42], [10.52, 10.04, 2.38], [0.98, 4.57, 2.29], [12.86, 11.49, 2.32], [3.37, 10.05, 4.45], [3.43, 7.31, 4.43], [5.7, 8.66, 4.42], [3.42, 1.82, 4.52], [5.76, 11.43, 4.47], [8.08, 12.86, 4.49], [10.49, 14.24, 4.46], [10.52, 11.46, 4.46], [12.85, 12.82, 4.46], [5.77, 5.94, 4.44], [5.83, 3.23, 4.46], [8.12, 4.57, 4.42], [10.54, 5.94, 4.43], [12.89, 15.6, 4.47], [1.01, 0.42, 4.48], [8.12, 10.07, 4.49], [8.19, 7.32, 4.42], [10.48, 8.65, 4.48], [12.89, 10.07, 4.45], [1.07, 3.24, 4.5], [3.36, 4.57, 4.46], [2.19, 7.99, 6.58], [4.53, 6.6, 6.6], [4.6, 9.37, 6.56], [4.57, 12.16, 6.57], [6.91, 10.79, 6.58], [6.98, 13.56, 6.63], [9.32, 12.16, 6.56], [11.66, 10.74, 6.56], [11.71, 13.55, 6.54], [4.59, 3.88, 6.62], [6.95, 2.54, 6.6], [7.0, 5.27, 6.59], [9.36, 3.91, 6.58], [2.17, 10.77, 6.57], [11.77, 5.32, 6.57], [6.95, 8.01, 6.54], [9.3, 6.6, 6.56], [9.36, 9.41, 6.58], [11.7, 8.02, 6.63], [2.17, 2.52, 6.65], [2.25, 5.26, 6.63], [4.56, 8.01, 8.76], [4.64, 5.29, 8.78], [6.88, 6.64, 8.66], [6.97, 12.14, 8.78], [6.95, 9.43, 8.64], [9.28, 10.78, 8.67], [11.75, 12.16, 8.61], [11.68, 9.46, 8.77], [2.14, 6.63, 8.76], [7.01, 3.91, 8.82], [9.28, 13.53, 8.65], [11.74, 14.92, 8.68], [14.04, 16.32, 8.67], [2.27, 9.41, 8.67], [4.58, 10.74, 8.64], [9.33, 8.0, 8.66], [9.39, 5.29, 8.76], [11.67, 6.65, 8.8], [2.19, 3.88, 8.86], [2.32, 1.1, 8.72], [4.58, 2.5, 8.79], [3.25, 5.72, 10.85], [5.76, 4.64, 11.01], [5.7, 7.45, 11.05], [5.66, 10.03, 10.81], [8.04, 8.64, 10.6], [7.9, 11.07, 11.05], [10.36, 10.14, 10.85], [12.53, 8.78, 11.05], [12.86, 11.62, 10.87], [8.32, 14.39, 10.84], [10.71, 13.23, 10.49], [8.51, 3.2, 11.01], [13.04, 14.32, 10.8], [3.39, 8.51, 11.06], [3.5, 11.56, 10.6], [8.0, 6.02, 10.8], [10.8, 4.66, 11.03], [10.33, 7.24, 11.02], [1.2, 1.83, 10.82], [5.92, 12.71, 11.04], [3.5, 3.08, 11.0], [2.99, 1.49, 13.24], [8.14, 13.59, 13.39], [4.6, 3.86, 13.25], [3.34, 6.5, 13.37], [7.39, 3.64, 13.28], [6.19, 6.21, 13.25], [4.93, 8.86, 13.3], [12.6, 15.8, 13.26], [9.12, 6.06, 13.26], [7.8, 8.64, 13.16], [6.53, 11.25, 13.32], [11.94, 5.81, 13.28], [10.74, 8.46, 13.27], [9.4, 11.05, 13.33], [1.79, 4.04, 13.28], [12.4, 10.73, 13.23], [11.03, 13.46, 13.25], [2.01, 9.03, 13.26], [3.66, 11.47, 13.14], [4.48, 2.19, 14.75], [9.67, 14.37, 14.76], [6.08, 4.59, 14.75], [4.85, 7.19, 14.77], [8.94, 4.37, 14.73], [7.71, 6.98, 14.69], [6.44, 9.58, 14.73], [14.15, 16.53, 14.7], [10.59, 6.78, 14.75], [9.32, 9.36, 14.72], [8.04, 11.94, 14.8], [1.59, 2.39, 14.74], [12.24, 9.13, 14.75], [10.94, 11.76, 14.72], [3.22, 4.8, 14.76], [1.93, 7.4, 14.76], [12.54, 14.14, 14.72], [3.54, 9.81, 14.71], [5.15, 12.2, 14.72], [2.97, 1.46, 16.18], [8.17, 13.64, 16.2], [4.59, 3.85, 16.19], [3.33, 6.46, 16.19], [7.47, 3.64, 16.17], [6.21, 6.25, 16.17], [4.94, 8.86, 16.17], [12.66, 15.82, 16.16], [9.08, 6.04, 16.16], [7.82, 8.64, 16.15], [6.54, 11.25, 16.18], [11.96, 5.81, 16.17], [10.7, 8.42, 16.17], [9.44, 11.02, 16.19], [1.71, 4.07, 16.18], [12.32, 10.81, 16.18], [11.05, 13.42, 16.17], [2.05, 9.08, 16.17], [3.66, 11.47, 16.14], [4.46, 2.19, 17.64], [9.67, 14.36, 17.63], [6.08, 4.58, 17.62], [4.83, 7.19, 17.62], [8.97, 4.37, 17.61], [7.71, 6.98, 17.61], [6.44, 9.59, 17.61], [14.16, 16.54, 17.61], [10.58, 6.76, 17.62], [9.32, 9.37, 17.63], [8.06, 11.97, 17.64], [1.59, 2.4, 17.63], [12.2, 9.15, 17.63], [10.94, 11.76, 17.63], [3.21, 4.79, 17.63], [1.94, 7.41, 17.63], [12.55, 14.15, 17.62], [3.55, 9.81, 17.61], [5.16, 12.2, 17.62], [2.96, 1.46, 19.1], [8.17, 13.64, 19.08], [4.58, 3.85, 19.08], [3.33, 6.46, 19.08], [7.47, 3.64, 19.06], [6.2, 6.25, 19.06], [4.94, 8.87, 19.05], [12.66, 15.82, 19.07], [9.08, 6.04, 19.07], [7.82, 8.65, 19.06], [6.55, 11.26, 19.07], [11.96, 5.82, 19.08], [10.7, 8.43, 19.08], [9.44, 11.04, 19.1], [1.7, 4.07, 19.08], [12.32, 10.82, 19.08], [11.06, 13.42, 19.08], [2.06, 9.08, 19.07], [3.67, 11.48, 19.06], [9.96, 12.37, 11.76]]}, "notes_on_the_results": {"doubts": ["For O as an interstitial, at the interface: its lowest form also has Si of the clean cell over 0.7 Å from any site, as when the guest pushes an atom aside or takes its place, or the other material flexes.", "For O as an interstitial, at the interface: in r²SCAN, the cell without the defect is magnetic, which may be an artefact.", "For O as an interstitial, at the interface: the final single point at its lowest form is magnetic, which lowers it by 0.05 eV in r²SCAN, and it wasn't relaxed in that state.", "For O as an interstitial, at the interface: the final single point at its highest point along [110] is magnetic, which lowers it by 0.05 eV in r²SCAN, and it wasn't relaxed in that state.", "For O as an interstitial, at the interface: the final single point at its highest point along the normal to [110] is magnetic, which lowers it by 0.05 eV in r²SCAN, and it wasn't relaxed in that state."]}, "run_times": ["search for forms and paths on the learned potential PET-MAD, 2 runs (260 atoms): 556 to 16,690 s each on 16 vCPUs (AMD EPYC, Intel Xeon).", "r²SCAN relaxations of forms, paths and saddles in the DFT code, 19 runs (260 atoms): 394 to 5,478 s each on 16 vCPUs (AMD EPYC, AMD EPYC 9755, Intel Xeon, Intel Xeon 6975P-C, Intel Xeon Platinum 8488C).", "r²SCAN relaxations of forms, paths and saddles in the DFT code, in which at least one calculation stopped for want of memory, 46 runs: 675 to 5,423 s each on 16 vCPUs (AMD EPYC, AMD EPYC 9755, Intel Xeon 6975P-C, Intel Xeon Platinum 8259CL, Intel Xeon Platinum 8488C).", "r²SCAN relaxations of forms, paths and saddles in the DFT code, 46 runs (260 atoms): 490 to 6,458 s each on 32 vCPUs (AMD EPYC, AMD EPYC 9755, Intel Xeon, Intel Xeon 6975P-C, Intel Xeon Platinum 8375C).", "search for forms and paths on the learned potential PET-MAD, 16 runs (97 to 260 atoms): 3 to 4,711 s each on 8 vCPUs (AMD EPYC, Intel Xeon).", "r²SCAN single point, with a search for lower electronic states, in the DFT code, 12 runs (259 to 260 atoms): 198 to 260 s each on one H100.", "PBEsol stresses of the perfect crystal, for its lattice, in the DFT code (6 atoms): 76 s on 16 vCPUs (AMD EPYC).", "PBEsol single point, with a search for lower electronic states, in the DFT code, 4 runs (259 to 260 atoms): 56 to 63 s each on one H100.", "RPBE stresses of the perfect crystal, for its lattice, in the DFT code (6 atoms): 59 s on 16 vCPUs (AMD EPYC).", "RPBE single point, with a search for lower electronic states, in the DFT code, 4 runs (259 to 260 atoms): 75 to 82 s each on one H100.", "r²SCAN relaxations of forms, paths and saddles in the DFT code, 12 runs (97 atoms): 82 to 838 s each on 8 vCPUs (AMD EPYC, Intel Xeon).", "r²SCAN single point, with a search for lower electronic states, in the DFT code, 6 runs (96 to 97 atoms): 413 to 865 s each on 8 vCPUs (AMD EPYC, Intel Xeon).", "PBEsol single point, with a search for lower electronic states, in the DFT code, 4 runs (96 to 97 atoms): 175 to 594 s each on 8 vCPUs (AMD EPYC, Intel Xeon).", "RPBE single point, with a search for lower electronic states, in the DFT code, 4 runs (96 to 97 atoms): 171 to 741 s each on 8 vCPUs (AMD EPYC, Intel Xeon)."]}